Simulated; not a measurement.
{"formula": "Zr4RuRh3", "space_group": "I4/mmm", "property": "optical response and colour of a metal", "method": {"name": "r²SCAN", "program": "dft", "known_error": "In our tests on 21 metals, its reflectance near 633 nm missed the measured one by 4 percentage points in the median, but by 19 to 28 in copper, TiN and AuAl₂, and in an earlier test by 38 in VN."}, "notes": ["The spectrum is that of independent particles, without local fields or spin–orbit coupling. The free electrons' damping isn't calculated, but taken as 0.1 eV. The transitions between bands are smeared by 0.1 eV, and their lifetimes, which would smooth peaks and dips, are left out.", "A reflectance is a flat surface's at normal incidence, and the colour is that of its mirror reflection in daylight. They and ε are means over polarisations. The film is free-standing and has that mean ε, and the sunlight is AM1.5G. The sphere is far smaller than the wavelength, and a value for a range is a mean over photon energy. The dip is the lowest clear local minimum from 390 to 750 nm, and its place is only rough.", "The lowest plasmon is taken as the first energy at which ε₁ rises through zero with an ε₂ under 2, or under 5 if that zero is sharp. The strongest peak of energy loss can lie far higher. Over 8 eV ε₁ often grazes zero, so the plasmon can be many eV wide, and another zero could have counted. Its energy hasn't been tested against measurement."], "values": {"unscreened_plasma_energy_of_free_electrons_eV": 5.35, "least_unscreened_plasma_energy_over_polarisations_eV": 5.23, "polarisation_of_plasmon_and_onset": "none, as they are those of the mean ε", "lowest_plasmon_eV": 11.49, "interband_onset_eV": null, "reflectance_percent": {"450 nm": 41, "550 nm": 42, "633 nm": 50, "650 nm": 51}, "permittivity_at_633_nm": {"ε1": -1.3, "ε2": 15}, "dip_in_reflectance": {"wavelength_nm": 500, "reflectance_percent": 40}, "interband_ε2": {"0.5 eV": 71, "0.75 eV": 38, "1 eV": 24, "1.25 eV": 19, "1.5 eV": 17, "2 eV": 14, "3 eV": 14, "5 eV": 12}, "plasmonic_quality_−ε1/ε2_at_633_nm": 0.09, "colour_CIELAB": {"L*": 72, "a*": 6, "b*": 3, "C*": 7}, "sunlight_absorbed_by_an_opaque_piece_percent": 41, "daylight_through_a_10_nm_film_percent": 34, "width_of_hyperbolic_range_eV": 0.0, "absorption_of_a_small_sphere_in_water_um2_per_um3": {"400 to 700 nm": 15, "700 to 1350 nm": 6.5}, "mean_interband_ε2_from_800_to_2500_nm": 29}, "structure": {"cell": {"a": 4.57, "c": 13.46}, "sites": [["Zr", "8g", 0, 0.5, 0.1245], ["Ru", "2a", 0, 0, 0], ["Rh", "2b", 0, 0, 0.5], ["Rh", "4e", 0, 0, 0.2448]], "relaxed_in": "r²SCAN", "starting_structure": "a calculated one from the Alexandria database"}, "ground_state": {"method": "r²SCAN", "program": "dft", "energy_above_hull_meV_per_atom": 66, "magnetic_order": "none"}, "notes_on_the_results": {"notes": ["The free electrons' plasma energy is 5.35 eV (5.2 across c and 5.6 along c). The mean ε₁ first rises through zero at 2.11 eV, but with an ε₂ of 13 that is too damped to count as a plasmon. The lowest zero that is sharp, or has little loss, is the plasmon at 11.49 eV.", "Up to 8 eV, the mean ε₂ of the transitions between bands has a local peak of 21 at 3.8 eV. It is already over 1 at 0.3 eV, the lowest energy that is looked at, so no onset is given. A clear window, in which it stays under 1 just above the plasmon, is looked for only where the plasmon lies under 5 eV.", "At 633 nm, depending on the polarisation, it reflects 51% across c and 48% along c, a contrast of 3 points.", "Between 0.5 and 5 eV, a small sphere of it in water absorbs with its most prominent peak at 2.18 eV, where its cross-section for each volume is 17 μm² per μm³ and ε is 0.56 + 9.5i for the polarisation that absorbs most. By 5 eV that cross-section has risen further, to 44. The sphere's plasmon needs ε₁ near −3.5 and a small ε₂.", "From 4.01 eV to 4.22 eV, ε₁ is negative for one polarisation and positive for another. But to count as hyperbolic it has to be larger in size than ε₂ in both, and no such range is 0.05 eV wide. Within that stretch it comes nearest at 4.12 eV, where ε is −1.1 + 19i across c and 1.3 + 21i along c."]}, "run_times": {"this_property": ["r²SCAN single point with independent-particle optics (8 atoms, 400 k-points, 200-point k-mesh for the optics, 143 bands, k·p interpolation between the k-points): 59 s on 4 vCPUs (Intel Xeon)."]}}